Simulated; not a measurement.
{"formula": "YCoNi", "space_group": "Imma", "property": "electric field gradients and quadrupole couplings", "method": {"name": "r²SCAN", "program": "our DFT code", "known_error": "In our tests on 74 crystals, none a known magnet or with a U, 83 quadrupole couplings lay typically 10% from the measured ones, but small ones can be far off, and in four salts with nearly degenerate d orbitals Fe's Mössbauer splittings were mostly 1.6 to 3 times too large."}, "notes": ["The gradients are for atoms at rest. Vzz is the tensor's principal value of largest size. A coupling is the size of eQVzz/h, for the isotope's tabulated quadrupole moment Q (Stone, IAEA, INDC(NDS)-0833, 2021).", "The gradient at Ni is less sure than the known error says. In our repeats of gradients over 0.3 × 10²¹ V/m² that passed our other checks, our DFT code's and VASP's sizes differed by over a quarter at 17 of 48 sites of Ni and 12 of 44 of Ir, against 4% of all others.", "The remaining notes are on the crystal's structure and ground state.", "r²SCAN puts the magnetic metals Cr, Fe and Co too low in energy beside many of their compounds, so one that has been made can seem unstable, most of all where that element is among its competing phases.", "r²SCAN can give a metal moments that are too large, or that the real one lacks, and can choose the wrong order."], "caution": "Some of these results are doubtful; see the notes after them.", "structure": {"cell": {"a": 4.876, "b": 5.143, "c": 7.337}, "sites": [["Y", "4e", 0, 0.25, 0.6199], ["Co", "4c", 0.25, 0.25, 0.25], ["Ni", "4a", 0, 0, 0]], "relaxed_in": "r²SCAN", "starting_structure": "a calculated one from the Materials Project"}, "values": {"sites": {"Y": {"Vzz_1e21_V_per_m2": 1.67, "asymmetry": 0.98}, "Co": {"Vzz_1e21_V_per_m2": -2.28, "asymmetry": 0.73, "Vzz_axis": "at 84° to its shortest bond (to Co)", "isotope": "59Co", "quadrupole_coupling_size_MHz": 23.2, "highest_NQR_line_MHz": 4.68}, "Ni": {"Vzz_1e21_V_per_m2": -3.49, "asymmetry": 0.18, "isotope": "61Ni", "quadrupole_coupling_size_MHz": 13.7, "highest_NQR_line_MHz": 6.88}}}, "ground_state": {"method": "r²SCAN", "program": "our DFT code", "energy_above_hull_meV_per_atom": 60, "magnetic_order": "antiferromagnetic"}, "notes_on_the_results": {"notes": ["By Löwdin's projections, Co's d orbitals hold 7.80 electrons, and dxy + dx²−y² − (dxz + dyz)/2 − dz² is −0.07, with z along the axis of Vzz. These counts move charge from anions to cations, so they compare only between sites with like neighbours, and to about 0.03 electron. A positive imbalance makes Vzz more positive, but uneven p orbitals, which aren't counted, often outweigh it.", "At Y and Ni, a coarser mesh of k-points may change the gradient by up to a quarter, or by 0.04 × 10²¹ V/m² where it is small.", "The gradients are those of the magnetic state, whose order, uneven filling of the orbitals or slight distortion can give a site a gradient or an asymmetry that the structure's symmetry forbids. Where it makes a site's atoms differ, the largest is given. Vzz runs from −3.49 to −3.02 at Ni. An NQR line leaves out the hyperfine field of that order, which would split it.", "Where the asymmetry is near 1, Vzz's sign and axis say little.", "The remaining notes are on the crystal's structure and ground state.", "In its magnetic order, a distortion strains the crystal by up to 1.1% and shifts atoms by up to 0.02 Å, which is averaged out in the structure that is given."]}, "run_times": {"this_property": ["Our DFT code, r²SCAN single point with electric field gradients, 2 runs (12 atoms, spin-polarised): 80 s (500 k-points) and 2.7 min (1,080 k-points) on 16 vCPUs (AMD EPYC).", "Our DFT code, r²SCAN single point (12 atoms, 500 k-points, spin-polarised): 92 s on 16 vCPUs (AMD EPYC).", "Together these used 89 vCPU-minutes."]}}